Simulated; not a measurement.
{"formula": "SbI3", "space_group": "R-3", "property": "the gap in a hybrid whose share of exact exchange follows the crystal's screening", "method": {"name": "a dielectric-dependent hybrid, starting from the crystal as relaxed in r²SCAN+rVV10", "program": "dft", "run_in": "DD-r²SCANH with spin–orbit coupling", "in_general": "DD-r²SCANH is r²SCAN with a share 1/ε∞ of exact exchange at every range. Elements beyond Ni bring spin–orbit coupling, except beside some lanthanides. Zero-point motion, narrowing wide gaps by up to 1 eV, is omitted. Allowing for both, over 39 solids (Riemelmoser et al., 2026, Nat. Commun. 17, 8323) its mean error was 0.1 eV for gaps under 4.5 eV and 0.4 above. HSE06 rivals it only below 2 eV. The DFT code gives the permittivity and the levels, and our own scripts find the band edges among them.", "caveats": ["This hybrid has no fitted number, but its authors chose r²SCAN as its base by agreement with measured band gaps, and this crystal may have been among those compared."]}, "structure": {"cell": {"a": 7.423, "c": 20.701}, "sites": [["Sb", "6c", 0, 0, 0.1683], ["I", "18f", 0.0057, 0.3366, 0.919]], "relaxed_in": "r²SCAN+rVV10", "starting_structure": "a measured one from the Crystallography Open Database"}, "values": {"band_gap_by_DD-r²SCANH_in_eV": 2.45, "excess_of_the_least_direct_gap_over_the_band_gap_by_DD-r²SCANH_in_eV": 0.11, "electronic_permittivity_by_r²SCAN": 6.78}, "notes_on_the_results": {"notes": ["The DFT code calculated the crystal as relaxed in r²SCAN+rVV10, with no atom moved, in the dielectric-dependent hybrid DD-r²SCANH, which here is r²SCAN with 14.7% exact exchange at every range.", "That share is the inverse of the electronic permittivity, which by perturbation theory in r²SCAN is 6.78, the mean of the principal values 5.57, 7.39 and 7.39.", "Band gap in DD-r²SCANH, with spin–orbit coupling: 2.45 eV, indirect, from the zone-boundary point k = (0, 0, 1.5) to a point near k = (0, 0, 0.47). The least direct gap is 2.56 eV, at a point near k = (0, 0, 1). Without the coupling the band gap is 2.90 eV. Here k is in the reciprocal axes of the conventional cell."]}, "run_times": {"this_calculation": ["r²SCAN DFPT permittivity and Born charges with their ground state (8 atoms, 4×4×4 k-mesh, 6×6×6 k-mesh for the field's response in a reduced basis): 4.5 min on 16 vCPUs (AMD EPYC).", "r²SCAN-based global hybrid single point with band energies (8 atoms, 3×3×3 k-mesh, bands at 8 k-points): 63 s on 16 vCPUs (AMD EPYC).", "r²SCAN+SOC single point with band energies (8 atoms, 25 k-points, with a search for the band edges over many further k-points): 5.7 min on 16 vCPUs (Intel Xeon).", "r²SCAN-based global hybrid+SOC single point with band energies (8 atoms, 3×3×3 k-mesh, bands at 5 k-points): 4.7 min on 32 vCPUs (Intel Xeon).", "Together these used 5.5 vCPU-hours."]}}